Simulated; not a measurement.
{"fragment": "CN", "formula": "CN", "covered_by": "Al*, 16 in the cell, or 15.6 a nm²", "face": "IrAl(110)", "about": "Part of a network of reactions for the thermal atomic layer deposition of IrAl on itself. The slab was cut from the crystal at rev-vdW-DF2's lattice (a = 3.006 Å), and is 6.5 Å thick, with its lowest 50% of atoms held and Al and Ir outermost. In rev-vdW-DF2 it had the lowest surface energy, by only 1 to 3%, of 8 endings of 5 low-index faces that aren't polar, each in its smallest cell, at chemical potentials midway between those of the film's equilibria with its two neighbouring solids. In rev-vdW-DF2's tests of this slab with Cl, CO and an adatom, a finer k-mesh than the energies' moved an energy of adsorption by up to 0.04 eV (2.2%), a wider cell (where the site was the same) by 0.02 eV (1.0%), and more held layers by 0.08 eV (4.1%), where the percentages are of those energies' mean size.", "method": "Plane-wave PAW DFT in our DFT code. rev-vdW-DF2 made the structures and vibrations, from starts that learned potentials proposed, and r²SCAN+rVV10, optB88-vdW and RPBE are single points on those structures. optB88-vdW is close kin to rev-vdW-DF2, so their agreement shows little. RPBE has no dispersion, so it binds large fragments too weakly, to the slab and to each other. A star marks what is adsorbed. Energies are electronic, with no zero-point energy unless they say so. PET-MAD ran with D3 dispersion. The slab is Al32Ir32, with its lowest 32 atoms held, in a cell of 1.02 nm² by 25 Å, with a dipole correction. Its k-mesh is 2×2 shifted for structures and 3×3 for energies, which are extrapolated from a Gaussian smearing of 0.2 eV. Each energy had a search for lower electronic states. rev-vdW-DF2's also tested for a magnet, and the other methods have spin only where it found one. In a bond or a structure the slab's atoms are marked (s) and the layer's (l), and z is from the slab's highest atom under the layer alone. Atoms count as bonded within 1.22 times the sum of their covalent radii plus 0.1 Å, and hollows of different stacking aren't told apart. Wavenumbers are with the slab held still, so by the reduced mass the stretch of a bond to one of its atoms is too low, by up to about half where that atom is much the lighter. The layer is held still too, so the stretch of a heavy atom's bond to one of its light atoms can be several times too low. The layer serves as the surface. Its atoms stay near their places in the lowest arrangement found in which all touch the slab, and none of the slab's moves by over about 1.8 Å. Each energy is taken against that layer alone. Whatever the equation names is added to the whole layer. Whether such a layer would form, or last at a process's temperature, isn't tested here.", "the_layer_alone_in_rev-vdW-DF2": {"copies_by_their_bonds": {"Al to 1 Al and 2 Ir": 8, "Al to 2 Al and 1 Ir": 8}, "contacts_of_bonding_length_between_copies": {"Al–Al": 48}}, "known_errors": ["Against 9 binding energies of H, O and small molecules on Ru, Rh and Ir, derived from measurements, the mean absolute error was 0.33 eV (29% of the mean size) in rev-vdW-DF2, 0.49 (43%) in r²SCAN+rVV10, 0.33 (29%) in optB88-vdW and 0.29 (25%) in RPBE. In rev-vdW-DF2, all of them were too strong. RPBE's error is mostly that of NH₃ and two alkanes, which it binds too weakly or not at all. In rev-vdW-DF2, 7 differences between them of over 0.2 eV (0.61 on average) were 25% off, and 100% had the right sign. So rev-vdW-DF2 missed our pass mark (0.2 eV and 25%, with differences under 50% off and 85% right in sign). Trends between faces are barely tested. No measured case had a halogen, a precursor or a large ligand, or was on Mo or a compound.", "That check is of clean faces. Among spectators only two values were checked, water's binding among O on Ru and CO's barrier to burning among O on Rh (with 0.44 of a layer, against the measured 0.5), and the mean absolute error was 0.18 eV (20% of the mean size) in rev-vdW-DF2, 0.33 (37%) in r²SCAN+rVV10, 0.18 (21%) in optB88-vdW and 0.27 (30%) in RPBE. These are too few for a pass.", "A lower arrangement may exist. A fragment that is no step's reactant has seldom had such a start.", "Of 161 random states and tops on covered faces, a search twice as long from another seed found one lower by over 0.1 eV for 29 (18%), by 1.12 eV at most, and only a higher one for 25. It found one for 1 of the 2 that had none.", "In 14 random cases with no spin in the narrower cells, VASP's r²SCAN+rVV10 gave the saddles' heights over their two ends within 0.008 eV of this program's on average (1.0% of their mean size), and 0.04 eV at worst."], "search": "The learned potential PET-MAD relaxed 40 starts, and then 16 changes to the lowest. Another learned potential relaxed the lowest again, with more starts. DFT relaxed 5 of the proposed structures.", "reaction": "CH4(g) + NH3(g) → CN* + 3.5 H2(g)", "its_energy_eV": {"covered": {"rev-vdW-DF2": 2.59, "r²SCAN+rVV10": 3.06, "optB88-vdW": 2.33, "RPBE": 2.69, "range": "0.73 eV, 27% of their mean size (0.73 eV without RPBE)", "signs": "agree"}, "clean": {"rev-vdW-DF2": 2.17, "r²SCAN+rVV10": 2.39, "optB88-vdW": 2.06, "RPBE": 2.63}}, "rise_from_the_clean_face_eV": {"rev-vdW-DF2": 0.42, "r²SCAN+rVV10": 0.67, "optB88-vdW": 0.27, "RPBE": 0.06, "range": "0.61 eV, 172% of their mean size (0.40 eV without RPBE)", "signs": "agree"}, "in_rev-vdW-DF2": {"bonded": "C to 1 Al", "bonded_on_the_clean_face": "C to 1 Al and 1 Ir; N to 1 Al", "bonds_to_the_slab_Å": {"C1–Al(l)": [1.95]}, "own_bonds_Å": {"C1–N2": 1.17}, "bader_charge_e": -0.87, "bader_charges_e": {"C1": 0.28, "N2": -1.15}, "work_function_eV": {"the_layer_alone": 4.38, "with_it": 5.72}, "structure_Å": "C1 0.00 0.00 5.29; N2 0.08 -0.05 6.46; Al(l) -0.10 0.07 3.34"}, "notes_on_the_results": {"doubts": ["CN* moves an atom of the slab or the layer by 0.93 Å, so it doesn't simply lie on the face as that was cut."]}, "run_times": ["a search for a fragment's layers with the learned potential PET-MAD (84 atoms): 885 s on 16 vCPUs (AMD EPYC).", "anneals by molecular dynamics, and relaxations with a learned potential, and not DFT (80 atoms): 128 s on one shared H100.", "relaxations with a learned potential, and not DFT, 2 runs (80 to 82 atoms): 1 to 8 s each on one shared H100.", "rev-vdW-DF2 relaxation of a slab in our DFT code, 9 runs (80 to 82 atoms): 44 to 239 s each on 16 vCPUs (AMD EPYC, Intel Xeon).", "rev-vdW-DF2 single point on a slab in our DFT code, with a search for lower electronic states, 5 runs (80 to 82 atoms): 15 to 302 s each on 16 vCPUs (AMD EPYC).", "a search for a fragment's poses with the learned potential PET-MAD (82 atoms): 108 s on 16 vCPUs (AMD EPYC).", "r²SCAN+rVV10 single point on a slab in our DFT code, with a search for lower electronic states, 2 runs (80 to 82 atoms): 114 to 117 s each on 16 vCPUs (AMD EPYC).", "optB88-vdW single point on a slab in our DFT code, with a search for lower electronic states, 2 runs (80 to 82 atoms): 30 to 72 s each on 16 vCPUs (AMD EPYC, Intel Xeon).", "RPBE single point on a slab in our DFT code, with a search for lower electronic states, 2 runs (80 to 82 atoms): 27 to 28 s each on 16 vCPUs (AMD EPYC).", "rev-vdW-DF2 force constants of an adsorbate by finite differences in our DFT code (82 atoms): 173 s on 16 vCPUs (Intel Xeon)."]}